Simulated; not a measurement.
{"series": "Core levels after adsorption of N2H4 on bare oxides", "what_changes": "the oxide", "about": "These values are gathered from the members' own records, and the series may have further members that aren't given here. A pair of members is compared in the methods that have both. The methods disagree on it if two put it in opposite orders, each by more than any stated margin, and it's otherwise too close to tell if one is within that margin. Signs are counted likewise. A percentage is null where the mean size is within the margin. Agreement between methods doesn't show that they're right.", "quantities": [{"quantity": "N 1s binding energy from the clean face's vacuum level, in eV", "methods_and_checks": ["Plane-wave PAW DFT in VASP 6.6.1, as the difference of total energies with and without a core hole, corrected on a surface for the hole's periodic images. Each functional takes the same structure, which r²SCAN+rVV10 in our DFT code relaxed, mostly from a learned potential's proposal. Each element's binding energies are tied to one measured line, so the functionals' agreement on their size shows little, and it's their changes between members that test them. The runs have a frozen core, and on our test molecules r²SCAN's 2p shifts of Al, Si, P and S were on average 6 to 7% larger than all-electron PySCF's, by up to 0.6 eV, and some metals' were off by as large a share or more. A small shift whose initial- and final-state parts nearly cancel can be off by a larger one. A member with unlike atoms of an element gives the sort that its note names. Unless the quantity names an element, that atom can be of another element from one member to the next, as the one that binds comes first. Outside metals each face has its own zero, its vacuum level, so a change of binding energy between faces includes that of their potentials, and spectra wouldn't show it as it stands. Members can differ in their site and coverage, and their own records have the known errors."], "members": [{"member": "bare MgO(100)", "note": "1s of N in N2H4, bonded to 2 H and N, and to Mg of the surface", "r²SCAN": 405.77, "HSE06": 405.8, "PBEsol": 405.74}, {"member": "bare α-Al₂O₃(0001)", "note": "1s of N in N2H4, bonded to 2 H and N, and to Al of the surface", "r²SCAN": 407.19, "HSE06": 407.23, "PBEsol": 407.19}, {"member": "bare anatase TiO₂(101)", "note": "1s of N in N2H4, bonded to 2 H and N, and to Ti of the surface", "r²SCAN": 406.18, "HSE06": 406.29, "PBEsol": 406.16}, {"member": "bare monoclinic ZrO₂(-111)", "note": "1s of N in N2H4, bonded to 2 H and N, and to Zr of the surface; the mean of 1 at 406.27 and 1 at 406.84 in r²SCAN; its sort is unchecked against measurements", "r²SCAN": 406.55, "HSE06": 406.64, "PBEsol": 406.52}, {"member": "bare monoclinic HfO₂(-111)", "note": "1s of N in N2H4, bonded to 2 H and N, and to Hf of the surface; the mean of 1 at 406.53 and 1 at 407.08 in r²SCAN; its sort is unchecked against measurements", "r²SCAN": 406.81, "HSE06": 406.89, "PBEsol": 406.77}], "agreement": {"margin": 0.1, "all methods": {"on_each_member's_sign": {"agree": 5, "disagree": 0}, "on_each_pair's_order": {"agree": 10, "disagree": 0}}, "HSE06 against r²SCAN": {"on_each_member's_sign": {"agree": 5, "disagree": 0}, "on_each_pair's_order": {"agree": 10, "disagree": 0}, "mean_difference": 0.07, "mean_absolute_difference_as_percent_of_the_mean_size": 0.0, "mean_absolute_difference_in_changes_between_members_as_percent_of_their_mean_size": 6.1}, "PBEsol against r²SCAN": {"on_each_member's_sign": {"agree": 5, "disagree": 0}, "on_each_pair's_order": {"agree": 10, "disagree": 0}, "mean_difference": -0.024, "mean_absolute_difference_as_percent_of_the_mean_size": 0.0, "mean_absolute_difference_in_changes_between_members_as_percent_of_their_mean_size": 2.6}}}, {"quantity": "shift from free N2H4's N bonded to 2 H and N, in eV", "methods_and_checks": ["Plane-wave PAW DFT in VASP 6.6.1, as the difference of total energies with and without a core hole, corrected on a surface for the hole's periodic images. Each functional takes the same structure, which r²SCAN+rVV10 in our DFT code relaxed, mostly from a learned potential's proposal. Each element's binding energies are tied to one measured line, so the functionals' agreement on their size shows little, and it's their changes between members that test them. The runs have a frozen core, and on our test molecules r²SCAN's 2p shifts of Al, Si, P and S were on average 6 to 7% larger than all-electron PySCF's, by up to 0.6 eV, and some metals' were off by as large a share or more. A small shift whose initial- and final-state parts nearly cancel can be off by a larger one. A member with unlike atoms of an element gives the sort that its note names. Unless the quantity names an element, that atom can be of another element from one member to the next, as the one that binds comes first. Outside metals each face has its own zero, its vacuum level, so a change of binding energy between faces includes that of their potentials, and spectra wouldn't show it as it stands. Members can differ in their site and coverage, and their own records have the known errors."], "members": [{"member": "bare MgO(100)", "note": "1s of N in N2H4, bonded to 2 H and N, and to Mg of the surface; counted from free N2H4's N bonded to 2 H and N", "r²SCAN": -0.18, "HSE06": -0.19, "PBEsol": -0.26}, {"member": "bare α-Al₂O₃(0001)", "note": "1s of N in N2H4, bonded to 2 H and N, and to Al of the surface; counted from free N2H4's N bonded to 2 H and N", "r²SCAN": 1.23, "HSE06": 1.23, "PBEsol": 1.18}, {"member": "bare anatase TiO₂(101)", "note": "1s of N in N2H4, bonded to 2 H and N, and to Ti of the surface; counted from free N2H4's N bonded to 2 H and N", "r²SCAN": 0.22, "HSE06": 0.29}, {"member": "bare monoclinic ZrO₂(-111)", "note": "1s of N in N2H4, bonded to 2 H and N, and to Zr of the surface; the mean of 1 at 0.31 and 1 at 0.88 in r²SCAN; counted from free N2H4's N bonded to 2 H and N; its sort is unchecked against measurements", "r²SCAN": 0.59, "HSE06": 0.65, "PBEsol": 0.52}, {"member": "bare monoclinic HfO₂(-111)", "note": "1s of N in N2H4, bonded to 2 H and N, and to Hf of the surface; the mean of 1 at 0.57 and 1 at 1.13 in r²SCAN; counted from free N2H4's N bonded to 2 H and N; its sort is unchecked against measurements", "r²SCAN": 0.85, "HSE06": 0.9, "PBEsol": 0.76}]}, {"quantity": "shift from the substrate's own line, of a surface atom that the species has changed, in eV", "methods_and_checks": ["Plane-wave PAW DFT in VASP 6.6.1, as the difference of total energies with and without a core hole, corrected on a surface for the hole's periodic images. Each functional takes the same structure, which r²SCAN+rVV10 in our DFT code relaxed, mostly from a learned potential's proposal. Each element's binding energies are tied to one measured line, so the functionals' agreement on their size shows little, and it's their changes between members that test them. The runs have a frozen core, and on our test molecules r²SCAN's 2p shifts of Al, Si, P and S were on average 6 to 7% larger than all-electron PySCF's, by up to 0.6 eV, and some metals' were off by as large a share or more. A small shift whose initial- and final-state parts nearly cancel can be off by a larger one. A member with unlike atoms of an element gives the sort that its note names. Unless the quantity names an element, that atom can be of another element from one member to the next, as the one that binds comes first. Outside metals each face has its own zero, its vacuum level, so a change of binding energy between faces includes that of their potentials, and spectra wouldn't show it as it stands. Members can differ in their site and coverage, and their own records have the known errors."], "members": [{"member": "bare MgO(100)", "note": "2p3/2 of surface Mg bonded to 5 O, and to N of the species", "r²SCAN": 0.62, "HSE06": 0.67, "PBEsol": 0.62}, {"member": "bare α-Al₂O₃(0001)", "note": "2p3/2 of surface Al bonded to 3 O, and to N of the species", "r²SCAN": -0.39, "HSE06": -0.33, "PBEsol": -0.27}, {"member": "bare anatase TiO₂(101)", "note": "2p3/2 of surface Ti bonded to 5 O, and to N of the species; its own record has a doubt. Its energy was slow to settle, probably as electrons drifted into a level that the hole pulls down, so every functional's value may include some or all of that transfer.", "HSE06": -0.17, "PBEsol": -0.15}, {"member": "bare monoclinic ZrO₂(-111)", "note": "3d5/2 of surface Zr bonded to 6 O, and to N of the species; its sort is unchecked against measurements", "r²SCAN": 0.02, "HSE06": 0.04, "PBEsol": 0.01}, {"member": "bare monoclinic HfO₂(-111)", "note": "4f7/2 of surface Hf bonded to 6 O, and to N of the species; its sort is unchecked against measurements", "r²SCAN": 0.09, "HSE06": 0.11, "PBEsol": 0.07}]}]}